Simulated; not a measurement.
{"formula": "BaCoGe", "space_group": "P4/nmm", "property": "plasma frequency and Fermi velocity", "method": {"name": "r²SCAN+rVV10", "program": "The DFT code and BoltzTraP2 26.3.1", "known_error": "In our tests on 28 metals, its plasma frequencies missed the measured ones by 13% in the median and were mostly too high, most of all in the magnets Fe and FeSn, at 1.7 and 2.6 times the measured."}, "notes": ["BoltzTraP2 interpolated the bands from 765 irreducible k-points. The sums over the Fermi surface are at 300 K, without spin–orbit coupling, averaged over magnetic domains. The plasma frequency is Drude's, unscreened. All electrons are taken to have one mean free path λ, which isn't calculated. Correlations that make electrons heavier are left out.", "These are the figures of the magnetic order that is given, and can change much with that order.", "The remaining notes are on the crystal's structure and ground state.", "r²SCAN puts the magnetic metals Cr, Fe and Co too low in energy beside many of their compounds, so one that has been made can seem unstable, most of all where that element is among its competing phases.", "r²SCAN+rVV10 can give a metal moments that are too large, or that the real one lacks, and can choose the wrong order."], "caution": "The crystal's structure or ground state is in some doubt; see the notes after the results.", "values": {"plasma_frequency_eV": 2.2, "rms_fermi_velocity_1e5_m_per_s": 3.26, "resistivity_times_mean_free_path_1e-16_ohm_m2": 35.3, "lowest_plasma_frequency_eV": 1.21, "highest_plasma_frequency_eV": 2.55, "resistivity_times_mean_free_path_along_best_axis_1e-16_ohm_m2": 27.1, "resistivity_times_mean_free_path_along_worst_axis_1e-16_ohm_m2": 88.5}, "structure": {"origin_choice": 2, "cell": {"a": 4.112, "c": 9.851}, "sites": [["Ba", "2c", 0.25, 0.25, 0.2864], ["Co", "2a", 0.75, 0.25, 0], ["Ge", "2c", 0.25, 0.25, 0.8803]], "relaxed_in": "r²SCAN+rVV10", "starting_structure": "a calculated one from the Alexandria database"}, "ground_state": {"method": "r²SCAN+rVV10", "program": "dft", "energy_above_hull_meV_per_atom": 137, "magnetic_order": "antiferromagnetic"}, "notes_on_the_results": {"notes": ["The plasma frequency is 2.55 eV in the ab plane and 1.21 along c, with a root mean square of 2.20. On their own k-mesh, these sums have 0.48 states per eV and atom at the Fermi level.", "The resistivity times λ is 27.1 × 10⁻¹⁶ Ω m² in the ab plane and 88.5 along c, with a harmonic mean of 35.3.", "The remaining notes are on the crystal's structure and ground state.", "In its magnetic order, a distortion strains the crystal by up to 1.1%, which is averaged out in the structure that is given."]}, "run_times": {"this_property": ["r²SCAN+rVV10 single point with band energies, 8 runs (12 atoms, 280 k-points, spin-polarised): from 29 s (bands at 50 k-points) to 64 s (bands at 320 k-points) on 16 vCPUs (AMD EPYC), summing to 6.9 min.", "BoltzTraP2, band interpolation and Boltzmann transport, 4 runs (12 atoms): from 3 s (10 bands, 50 irreducible k-points) to 8 s (12 bands, 765 irreducible k-points) on 4 vCPUs (Intel Xeon), summing to 17 s.", "Together these used 1.9 vCPU-hours."]}}